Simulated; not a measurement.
{"formula": "AuIn2", "space_group": "Fm-3m", "property": "sound speeds, the Debye temperature, and rough estimates of the thermal conductivity", "method": {"name": "Christoffel's equation for sound, starting from the crystal as relaxed in r²SCAN+D4", "program": "dft", "run_in": "r²SCAN+D4", "by_quantity": ["Debye temperature, longitudinal speed of sound, transverse speed of sound: r²SCAN+D4, from the elastic constants"], "in_general": "The elastic constants, from strained cells in the ground state's own method, give the speeds and the Debye temperature. Cahill's model gives the conductivity of a glass, and Slack's formula a rough one for the crystal, with no scattering calculated and the anharmonicity guessed from Poisson's ratio. In our test on 51 measured crystals, with r²SCAN's elastic constants, Slack's was typically off by a factor of 2.6, either way. The ground state's own program gives the stresses. Our own scripts fit the elastic constants to them, and apply the published formulas."}, "structure": {"cell": {"a": 6.543}, "sites": [["Au", "4a", 0, 0, 0], ["In", "8c", 0.25, 0.25, 0.25]], "relaxed_in": "r²SCAN+D4", "starting_structure": "a measured one from the Crystallography Open Database"}, "values": {"longitudinal_sound_speed_of_a_polycrystal_in_km/s": 3.19, "shear_sound_speed_of_a_polycrystal_in_km/s": 1.5, "Debye_mean_of_the_sound_speeds_in_km/s": 1.69, "highest_sound_speed_in_any_direction_in_km/s": 3.25, "lowest_sound_speed_in_any_direction_in_km/s": 1.38, "acoustic_impedance_of_a_polycrystal_in_MRayl": 32.3, "Debye_temperature_from_the_elastic_constants_in_K": 176, "least_lattice_thermal_conductivity_at_300_K_by_Cahill's_model_in_W/(m_K)": 0.41, "lattice_thermal_conductivity_at_300_K_by_Slack's_formula_in_W/(m_K)": null}, "notes_on_the_results": {"notes": ["Sound, from the elastic constants by the DFT code's r²SCAN+D4: in a polycrystal 3.19 km/s lengthwise and 1.50 in shear, from a bulk modulus of 72.4 GPa, a shear modulus of 22.8 GPa and a density of 10.12 g/cm³. Its acoustic impedance is 32.3 MRayl.", "The three waves' speeds in km/s are 3.11, 1.59 and 1.59 along a. Over all directions they range from 1.38 to 3.25.", "Debye temperature: 176 K, from a mean speed of 1.69 km/s, which is over the single crystal's directions and weights the slowest waves most.", "Cahill's model gives 0.41 W/(m K) at 300 K for the conductivity that its lattice would have as a glass, which is roughly the least that it could have.", "In r²SCAN+D4 it is a metal, whose electrons carry and scatter heat, so Slack's estimate is left out.", "A scan of these strained cells with the program dftd4 found no sharp step in D4."]}, "run_times": {"this_calculation": ["r²SCAN+D4 relaxation in a fixed cell for the elastic constants, 2 runs (3 atoms, 16×16×16 k-mesh): 20 s (3 steps) and 30 s (4 steps) on 16 vCPUs (AMD EPYC).", "r²SCAN+D4 relaxation in a fixed cell for the elastic constants (3 atoms, 16×16×16 k-mesh, 1 step): 9 s on 4 vCPUs (Intel Xeon).", "dftd4, D4 dispersion coefficients under strain (3 atoms): 1 s on 4 vCPUs (AMD EPYC).", "Together these used 14 vCPU-minutes."]}}